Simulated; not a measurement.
{"formula": "TlSn2VF8", "space_group": "P-1", "property": "band gap", "method": {"name": "HSE06, without phonons or spin–orbit coupling, but for the values that name the coupling", "program": "dft", "known_error": "In our tests on 44 magnetic insulators of 3d metals, HSE06 missed the measured gap, mostly an edge of absorption, by 0.7 eV on average, and was usually too wide."}, "notes": ["The least direct gap is taken within one spin.", "Excitations within a partly filled d shell can absorb light far below this gap.", "That is with the moments along c, and is only an estimate, since a magnet's band edges may be other states in the two methods.", "Coordinates of k are in the reciprocal axes of the conventional cell.", "The remaining notes are on the crystal's structure and ground state.", "r²SCAN+U can choose the wrong magnetic order, or give one to a crystal that really has none."], "caution": "The crystal's structure or ground state is in some doubt; see the notes after the results.", "values": {"band_gap_eV": 3.2, "gap_type": "indirect", "valence_top_at": "zone-boundary point k = (0, 0.5, 0)", "conduction_bottom_at": "zone-boundary point k = (0, 0, 0.5)", "least_direct_gap_eV": 3.29, "least_direct_gap_at": "zone-boundary point k = (0, 0, 0.5)", "band_gap_with_spin_orbit_eV": 3.19, "sizes_of_the_largest_moments_within_atomic_spheres_μB": {"V": 1.54}}, "structure": {"cell": {"a": 4.818, "b": 5.044, "c": 8.198, "alpha": 81.06, "beta": 87.14, "gamma": 91.22}, "sites": [["Tl", "1a", 0, 0, 0], ["Sn", "2i", 0.4707, 0.4514, 0.7393], ["V", "1b", 0, 0, 0.5], ["F", "2i", 0.1925, 0.8407, 0.3309], ["F", "2i", 0.2425, 0.8449, 0.6668], ["F", "2i", 0.2702, 0.3226, 0.453], ["F", "2i", 0.2478, 0.4242, 0.1083]], "relaxed_in": "r²SCAN+U (U = 1 eV on V)", "starting_structure": "a calculated one from the Alexandria database"}, "ground_state": {"method": "r²SCAN+U", "program": "dft", "energy_above_hull_meV_per_atom": 46, "band_gap_eV": 1.72, "band_gap_with_spin_orbit_eV": 1.71, "magnetic_order": "ferromagnetic", "kind_of_order_is_decided_in_this_method": false}, "notes_on_the_results": {"notes": ["Both edges belong to the majority spin.", "The gap with spin–orbit coupling is HSE06's, less the 0.01 eV that the coupling takes from the gap in r²SCAN+U on this structure.", "The remaining notes are on the crystal's structure and ground state.", "Started from a learned potential's guess instead, DFT relaxes the crystal into another form, with space group P-1 and 16.89 Å³ per atom, which is 23 meV per atom lower, and which the energy above the hull doesn't count.", "The magnetic order is undecided, since the lowest states are too close to rank with confidence.", "The gap depends on the order: in r²SCAN+U and on the same k-points, another state, with opposed spins and no net moment, has a gap that is 0.10 eV wider."]}, "run_times": {"this_property": ["HSE06 single point with band energies (12 atoms, 36 k-points, bands at 5 k-points, spin-polarised): 71 s on 16 vCPUs (Intel Xeon)."]}}